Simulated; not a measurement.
{"formula": "BiSc4Te3", "space_group": "Cmmm", "property": "electric field gradients and quadrupole couplings", "method": {"name": "r²SCAN+rVV10", "program": "dft", "known_error": "In our tests on 74 crystals, 83 quadrupole couplings of various elements lay typically 10% from the measured ones, and within 25% four times in five, though small ones can be far off."}, "notes": ["Spin–orbit coupling is left out, which can move the gradients at and beside Bi and Te. In our tests it moved some heavy elements' by next to nothing, and Bi's in Bi₂Se₃ by over half."], "caution": "Some of these results are doubtful; see the notes after them.", "structure": {"cell": {"a": 8.338, "b": 11.785, "c": 4.16}, "sites": [["Bi", "2a", 0, 0, 0], ["Sc", "4h", 0.2503, 0, 0.5], ["Sc", "4i", 0, 0.2506, 0], ["Te", "2b", 0.5, 0, 0], ["Te", "4f", 0.25, 0.25, 0.5]], "relaxed_in": "r²SCAN+rVV10", "starting_structure": "a calculated one from the Alexandria database"}, "values": {"sites": null}, "ground_state": {"method": "r²SCAN+rVV10", "program": "dft", "energy_above_hull_meV_per_atom": 57, "magnetic_order": "none"}, "notes_on_the_results": {"notes": ["The gradients are for atoms at rest. Vzz is the tensor's principal value of largest size, in 10²¹ V/m², and η its asymmetry. C_Q is the size of eQVzz/h, for ²⁰⁹Bi, which has spin 9/2 and Q = −422 mb (arXiv:2503.19488). A site's number counts its element's sites in the structure's order. None is given as a value, since a gradient at Bi didn't settle.", "The gradient at Bi didn't settle, since its Vzz of about +0.27 changes by 0.16 on a coarser mesh of k-points.", "Vzz at other sites: Sc1 +0.82, Sc2 −0.75, Te1 −0.83, Te2 −1.05 (with η = 1.00, so of unsure sign).", "At another element's site that isn't called unsure, a coarser mesh of k-points may change the gradient by up to a quarter, or by 0.04 × 10²¹ V/m² where it is small."]}, "run_times": {"this_property": ["r²SCAN+rVV10 single point with electric field gradients, 2 runs (8 atoms, 800 eV cutoff): 46 s (960 k-points) and 51 s (2,000 k-points) on 16 vCPUs."]}}